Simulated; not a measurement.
{"material": "amorphous Ti₀.₈Nd₀.₂O₁.₉ on GaN", "family": "amorphous insulators on GaN and silicon carbide", "design": {"channel": "GaN", "host": "Ti", "guest": "Nd", "share": 0.2, "nitrogen": 0}, "what": "one cell of amorphous Ti₀.₈Nd₀.₂O₁.₉", "formula": "Nd8Ti32O76", "method": "Quenched from the melt with the learned potential PET-MAD, which also gave the vibrations, and relaxed with its cell in r²SCAN (our DFT code). The gap with vibrations is from one snapshot, so its difference from the gap at rest is noisy. A gap is at Γ. It passes over one filled level for every 20 anions, and up to as many empty ones that are spread over fewer than ten atoms. The number of empty levels that are passed over is 0 in r²SCAN, 0 in HSE06, and in dielectric-dependent PBE0 0 at rest and 4 in the snapshot. So those four gaps may not all end on the same level. With no empty level passed over in each, and the same filled ones, the gaps would be 3.53, 4.75, 5.27 and 4.66 eV. Our DFT code is version 0.2.0, and VASP is version 6.6.1, in our patched build r10. PET-MAD gives forces in two ways, as the gradient of its energy and by a quicker direct prediction, which needn't agree with it. This cell was quenched with the gradient, and the glasses in the method's own check against measurements with the direct forces. The optical permittivity is from r²SCAN in VASP.", "check_against_measurements": {"summary": "Barriers for holes were compared with 18 photoemission values from three groups, mostly of simple oxides on GaN. A change of insulator within one group's values was 0.63 eV off, against 1.03 eV for predicting no change, but among the metal oxides alone it was hardly better than predicting no change. Barriers for electrons failed the same check (1.6 eV off, no better than no change), and oxynitrides, the interface's own dipole and the other properties are unchecked.", "properties": {"barrier for holes": {"bar": "missed, with an error in a change of 0.63 eV, where 0.5 was allowed and predicting no change gives 1.03", "least_change_taken_as_resolved": "0.65 eV"}}, "failed": {"barrier for electrons": "an error in a change of 1.63 eV, against a bar of 0.50 and 1.60 for predicting no change"}}, "known_limit": "Against 12 measured cases on GaN and SiC, ten of this method's conduction edges were within about 0.8 eV, as often high as low. MgO's was about 3 eV too low, and that of an oxide of Al and Ti 1.5 eV too high. So a change in the barrier for electrons between insulators was no better than predicting none. Where our DFT code holds a lanthanide's 4f shell in the core, it uses pslibrary's PAW files with an added f projector. That projector was set by agreement with VASP, so a repeat in VASP isn't wholly independent.", "caveats": ["The learned potential treated Nd as La. DFT has Nd with its 4f shell in the core, so the edges leave out any 4f levels.", "By our own rule, a cell is partly crystallised if its cations' strongest Bragg peak is over half a perfect crystal's. Glassy ones have 0.15 to 0.4 of it, and some lie between.", "The hybrid's gaps of these glasses can miss those of real films by about 2 eV either way. Silica's is 9.9 eV against a measured 8.9 (Afanas'ev and Stesmans, 2000), and MgO's barriers on GaN are 2.3 eV for holes and 0.1 for electrons, against a measured 1.2 and 2.8 (Supardan and colleagues, 2019)."], "quench_ps": 14.7, "partly_crystallised": false, "density_g_cm3": 4.209, "optical_permittivity_zz": 4.458, "gap_ev": {"r2scan": 3.528, "hse06": 4.753, "dielectric_dependent_pbe0": 5.27, "dielectric_dependent_pbe0_with_vibrations": 5.041}, "cations": {"Nd": {"anions_around": 7.75, "median_bond_angstrom": 2.464}, "Ti": {"anions_around": 5.406, "median_bond_angstrom": 1.917}}, "largest_force_left_ev_angstrom": 0.026, "structure_from_learned_potential": {"lattice_angstrom": [[11.632, 0.0, 0.0], [0.0, 11.632, 0.0], [0.0, 0.0, 11.632]], "sites_fractional": [["Nd", 0.128, 0.4551, 0.0845], ["O", 0.5942, 0.95, 0.761], ["O", 0.8716, 0.1753, 0.909], ["O", 0.294, 0.1894, 0.3826], ["O", 0.9653, 0.9553, 0.8684], ["O", 0.1185, 0.2948, 0.6361], ["Ti", 0.866, 0.3333, 0.9616], ["Nd", 0.753, 0.87, 0.1402], ["O", 0.2877, 0.1957, 0.585], ["Ti", 0.0759, 0.7851, 0.0918], ["O", 0.5641, 0.3889, 0.1675], ["O", 0.3514, 0.5257, 0.7893], ["Ti", 0.1687, 0.225, 0.4729], ["Ti", 0.7043, 0.9319, 0.6585], ["O", 0.1799, 0.7315, 0.2021], ["O", 0.6682, 0.2539, 0.7724], ["O", 0.2348, 0.7204, 0.7738], ["Ti", 0.4736, 0.8066, 0.9992], ["O", 0.082, 0.5252, 0.6777], ["O", 0.471, 0.6831, 0.8749], ["Ti", 0.9338, 0.6225, 0.2564], ["Nd", 0.6409, 0.5616, 0.2432], ["O", 0.5933, 0.4607, 0.4384], ["O", 0.8166, 0.7736, 0.9611], ["Nd", 0.3743, 0.3494, 0.2697], ["Ti", 0.9156, 0.8016, 0.8382], ["O", 0.1846, 0.9289, 0.2992], ["O", 0.9778, 0.4793, 0.2558], ["O", 0.9739, 0.0126, 0.6436], ["O", 0.3407, 0.2675, 0.8077], ["O", 0.5883, 0.7506, 0.0805], ["O", 0.9547, 0.3817, 0.836], ["O", 0.2715, 0.1029, 0.9732], ["O", 0.4452, 0.5736, 0.2717], ["Ti", 0.4206, 0.079, 0.0179], ["Ti", 0.4378, 0.9742, 0.7352], ["O", 0.0009, 0.6213, 0.0873], ["O", 0.2434, 0.7145, 0.4621], ["O", 0.0677, 0.7709, 0.9296], ["Ti", 0.7847, 0.4835, 0.4878], ["Ti", 0.096, 0.6274, 0.8033], ["O", 0.114, 0.3431, 0.392], ["Ti", 0.4146, 0.1442, 0.4965], ["O", 0.7592, 0.1728, 0.3519], ["O", 0.3711, 0.7924, 0.2742], ["O", 0.0512, 0.8832, 0.4551], ["Ti", 0.9622, 0.873, 0.5921], ["Nd", 0.1807, 0.9269, 0.862], ["O", 0.3411, 0.7577, 0.0618], ["O", 0.7141, 0.259, 0.0134], ["Nd", 0.9391, 0.2791, 0.2841], ["Ti", 0.3017, 0.8917, 0.1756], ["Ti", 0.0438, 0.0086, 0.3289], ["Ti", 0.7082, 0.1221, 0.9068], ["O", 0.0385, 0.667, 0.3727], ["Ti", 0.2306, 0.1912, 0.7356], ["O", 0.5152, 0.3976, 0.919], ["O", 0.8179, 0.6094, 0.3826], ["Ti", 0.3788, 0.6824, 0.7363], ["Ti", 0.725, 0.7287, 0.488], ["Ti", 0.33, 0.6315, 0.1936], ["O", 0.725, 0.3148, 0.5431], ["Ti", 0.1956, 0.1298, 0.1184], ["O", 0.1443, 0.5365, 0.908], ["O", 0.098, 0.1382, 0.8142], ["O", 0.6242, 0.8192, 0.576], ["O", 0.8004, 0.6546, 0.1577], ["O", 0.6626, 0.9454, 0.315], ["O", 0.4246, 0.9977, 0.4865], ["O", 0.9607, 0.3222, 0.0799], ["O", 0.8234, 0.838, 0.7106], ["O", 0.4054, 0.8355, 0.6737], ["O", 0.5327, 0.153, 0.9135], ["O", 0.498, 0.3736, 0.6554], ["O", 0.9307, 0.6327, 0.8475], ["O", 0.0596, 0.1091, 0.2019], ["Ti", 0.7525, 0.1955, 0.6544], ["O", 0.1681, 0.9209, 0.07], ["O", 0.5163, 0.2335, 0.4044], ["Ti", 0.666, 0.2894, 0.4007], ["Ti", 0.8633, 0.6203, 0.0003], ["O", 0.7331, 0.5966, 0.5804], ["O", 0.7677, 0.3952, 0.3327], ["O", 0.7078, 0.0088, 0.0019], ["O", 0.7763, 0.0623, 0.7606], ["O", 0.7125, 0.0632, 0.5537], ["O", 0.2322, 0.5195, 0.2521], ["O", 0.4567, 0.2076, 0.1079], ["O", 0.7971, 0.4816, 0.9896], ["O", 0.3129, 0.0596, 0.1849], ["O", 0.2864, 0.0399, 0.7317], ["O", 0.3442, 0.5298, 0.0565], ["O", 0.0319, 0.7853, 0.7027], ["O", 0.3419, 0.4318, 0.4667], ["Ti", 0.996, 0.3819, 0.6835], ["Ti", 0.4234, 0.5284, 0.9197], ["O", 0.9617, 0.8193, 0.1846], ["O", 0.4863, 0.1361, 0.6647], ["O", 0.4364, 0.6212, 0.5939], ["O", 0.4542, 0.942, 0.0966], ["Ti", 0.9487, 0.0931, 0.7899], ["O", 0.6191, 0.7151, 0.38], ["Ti", 0.7631, 0.0106, 0.3986], ["Ti", 0.5641, 0.303, 0.0396], ["Ti", 0.4983, 0.2612, 0.7628], ["Nd", 0.1507, 0.524, 0.4723], ["O", 0.9224, 0.4357, 0.5446], ["O", 0.8232, 0.8643, 0.49], ["O", 0.0505, 0.1269, 0.4316], ["O", 0.8998, 0.2317, 0.6769], ["Nd", 0.4471, 0.7975, 0.4623], ["O", 0.4117, 0.9349, 0.8884], ["O", 0.2189, 0.2803, 0.1417], ["Ti", 0.1478, 0.7824, 0.3672], ["Ti", 0.4705, 0.4746, 0.5397], ["O", 0.8894, 0.9948, 0.3037]]}, "structure_after_r2scan": {"lattice_angstrom": [[11.905, -0.052, -0.115], [-0.052, 11.482, -0.007], [-0.115, -0.007, 11.262]], "sites_fractional": [["Nd", 0.122, 0.457, 0.1011], ["O", 0.5985, 0.9747, 0.7674], ["O", 0.8702, 0.1709, 0.9117], ["O", 0.2842, 0.2019, 0.3729], ["O", 0.9703, 0.9542, 0.8661], ["O", 0.1214, 0.2953, 0.6346], ["Ti", 0.8678, 0.33, 0.9659], ["Nd", 0.7678, 0.8734, 0.1371], ["O", 0.2688, 0.168, 0.5771], ["Ti", 0.0825, 0.7864, 0.0906], ["O", 0.5897, 0.3619, 0.2039], ["O", 0.3463, 0.5244, 0.7881], ["Ti", 0.1563, 0.2191, 0.4646], ["Ti", 0.7037, 0.939, 0.6622], ["O", 0.1832, 0.7293, 0.2025], ["O", 0.6657, 0.2431, 0.7664], ["O", 0.2345, 0.7251, 0.7768], ["Ti", 0.4819, 0.8083, 0.0127], ["O", 0.0855, 0.5256, 0.6745], ["O", 0.4644, 0.6798, 0.8835], ["Ti", 0.9313, 0.6142, 0.2715], ["Nd", 0.6475, 0.5675, 0.2442], ["O", 0.5942, 0.4646, 0.4329], ["O", 0.8209, 0.7745, 0.9584], ["Nd", 0.3775, 0.3528, 0.2669], ["Ti", 0.9169, 0.799, 0.8311], ["O", 0.186, 0.9291, 0.2976], ["O", 0.9709, 0.4718, 0.2567], ["O", 0.9729, 0.0155, 0.6347], ["O", 0.3449, 0.2721, 0.8004], ["O", 0.5982, 0.751, 0.0905], ["O", 0.9551, 0.3796, 0.8402], ["O", 0.2764, 0.1081, 0.9682], ["O", 0.4542, 0.5592, 0.2523], ["Ti", 0.4177, 0.0776, 0.0289], ["Ti", 0.4401, 0.9778, 0.7444], ["O", 0.0009, 0.6295, 0.0987], ["O", 0.2452, 0.7204, 0.4786], ["O", 0.0692, 0.7676, 0.9263], ["Ti", 0.7762, 0.4759, 0.4953], ["Ti", 0.0976, 0.6275, 0.8067], ["O", 0.099, 0.3469, 0.3965], ["Ti", 0.4011, 0.1431, 0.4841], ["O", 0.7427, 0.1781, 0.336], ["O", 0.3678, 0.7818, 0.2862], ["O", 0.0424, 0.8807, 0.4416], ["Ti", 0.9563, 0.8748, 0.5813], ["Nd", 0.1723, 0.9271, 0.8533], ["O", 0.352, 0.7507, 0.07], ["O", 0.7164, 0.2555, 0.0138], ["Nd", 0.9292, 0.2748, 0.2902], ["Ti", 0.3046, 0.8886, 0.1811], ["Ti", 0.0334, 0.9959, 0.2985], ["Ti", 0.7064, 0.1174, 0.8997], ["O", 0.0495, 0.6575, 0.3751], ["Ti", 0.2318, 0.189, 0.7351], ["O", 0.5209, 0.4111, 0.9491], ["O", 0.8161, 0.6155, 0.3908], ["Ti", 0.375, 0.6817, 0.7401], ["Ti", 0.7203, 0.7274, 0.4934], ["Ti", 0.3327, 0.6289, 0.1988], ["O", 0.7188, 0.3129, 0.5304], ["Ti", 0.2001, 0.1358, 0.1125], ["O", 0.1372, 0.5329, 0.9155], ["O", 0.1012, 0.135, 0.8119], ["O", 0.6231, 0.8259, 0.5798], ["O", 0.8071, 0.6647, 0.1644], ["O", 0.6602, 0.9402, 0.3011], ["O", 0.4184, 0.9972, 0.4612], ["O", 0.9635, 0.3176, 0.0874], ["O", 0.8221, 0.8357, 0.7033], ["O", 0.4126, 0.8374, 0.6798], ["O", 0.5319, 0.1626, 0.9204], ["O", 0.5089, 0.3826, 0.666], ["O", 0.9326, 0.6308, 0.8466], ["O", 0.0617, 0.0992, 0.1763], ["Ti", 0.7532, 0.2003, 0.6423], ["O", 0.1876, 0.9108, 0.0592], ["O", 0.5068, 0.2395, 0.4041], ["Ti", 0.6495, 0.2987, 0.3643], ["Ti", 0.8669, 0.6215, 0.0037], ["O", 0.7245, 0.5956, 0.5873], ["O", 0.7733, 0.4051, 0.333], ["O", 0.7016, 0.0036, 0.9998], ["O", 0.7863, 0.0603, 0.7563], ["O", 0.7083, 0.0644, 0.5479], ["O", 0.2372, 0.5176, 0.2663], ["O", 0.4553, 0.2126, 0.1162], ["O", 0.8017, 0.4807, 0.9976], ["O", 0.3149, 0.0619, 0.1827], ["O", 0.2929, 0.0361, 0.7399], ["O", 0.3252, 0.5224, 0.0567], ["O", 0.029, 0.7881, 0.6968], ["O", 0.35, 0.4311, 0.4711], ["Ti", 0.9983, 0.3808, 0.6844], ["Ti", 0.4138, 0.5264, 0.9279], ["O", 0.9809, 0.8557, 0.1804], ["O", 0.4754, 0.1375, 0.6547], ["O", 0.4399, 0.6242, 0.5953], ["O", 0.455, 0.9392, 0.1152], ["Ti", 0.9496, 0.096, 0.7881], ["O", 0.6111, 0.7092, 0.3851], ["Ti", 0.755, 0.0131, 0.3876], ["Ti", 0.5716, 0.2968, 0.049], ["Ti", 0.4981, 0.256, 0.7601], ["Nd", 0.1698, 0.5205, 0.4797], ["O", 0.9121, 0.4355, 0.5552], ["O", 0.8175, 0.8667, 0.4782], ["O", 0.0428, 0.1236, 0.4073], ["O", 0.9006, 0.2324, 0.6719], ["Nd", 0.4504, 0.7981, 0.4706], ["O", 0.4238, 0.9383, 0.9018], ["O", 0.222, 0.2872, 0.1392], ["Ti", 0.1523, 0.7819, 0.373], ["Ti", 0.4788, 0.477, 0.5416], ["O", 0.8758, 0.009, 0.2872]]}, "run_times": ["r²SCAN and HSE06 on the channel's crystal in our DFT code (4 atoms): 11 s on 16 vCPUs (Intel Xeon).", "melt and quench of the insulator on the channel with PET-MAD, 10 runs (293 atoms): 988 to 1,853 s each on 16 vCPUs (AMD EPYC, Intel Xeon).", "r²SCAN relaxation of the stack in our DFT code, 10 runs (383 atoms): 652 to 1,441 s each on 16 vCPUs (AMD EPYC, Intel Xeon).", "melt, quench and vibrations of the glass with PET-MAD, on its energy's gradient, 6 runs (116 atoms): 3,270 to 3,485 s each on 4 vCPUs (AMD EPYC).", "r²SCAN relaxation of the glass in our DFT code, 6 runs (116 atoms): 175 to 533 s each on 16 vCPUs (AMD EPYC).", "levels of the glass in our DFT code, once with HSE06 and twice with dielectric-dependent PBE0, 6 runs (116 atoms): 353 to 684 s each on 16 vCPUs (AMD EPYC, Intel Xeon)."]}